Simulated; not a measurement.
{"formula": "ScTeBr", "space_group": "Pmmn", "property": "band gap", "method": {"name": "HSE06, without phonons or spin–orbit coupling, but for the values that name the coupling", "program": "dft", "known_error": "In our tests on 150 semiconductors to which it gave 1 to 4 eV, HSE06 missed the measured gap by 0.3 eV on average, and was up to about 1 eV too narrow in ionic ones."}, "notes": ["The change that spin–orbit coupling makes to the gap is from HSE06 made self-consistent with it.", "In our tests on 16 gaps under 4 eV, HSE06 with the coupling was 0.2 eV narrower than measured on average, and it can be 1 eV narrower in an ionic crystal.", "Coordinates of k are in the reciprocal axes of the conventional cell."], "values": {"band_gap_eV": 1.25, "gap_type": "indirect", "valence_top_at": "zone-boundary point k = (0, 0, 0.5)", "conduction_bottom_at": "zone-boundary point k = (0.5, 0, 0)", "least_direct_gap_eV": 1.36, "least_direct_gap_at": "Γ", "band_gap_with_spin_orbit_eV": 1.17, "least_direct_gap_with_spin_orbit_eV": 1.25}, "structure": {"origin_choice": 2, "cell": {"a": 3.949, "b": 5.808, "c": 7.923}, "sites": [["Sc", "2a", 0.25, 0.25, 0.1427], ["Te", "2b", 0.25, 0.75, 0.1273], ["Br", "2b", 0.25, 0.75, 0.631]], "relaxed_in": "r²SCAN+rVV10", "starting_structure": "a calculated one, made by putting other elements into a structure from the Materials Project or the Crystallography Open Database and relaxing it with the learned potential PET-OMat"}, "ground_state": {"method": "r²SCAN+rVV10", "program": "dft", "energy_above_hull_meV_per_atom": 23, "band_gap_eV": 0.8, "band_gap_with_spin_orbit_eV": 0.72, "magnetic_order": "none"}, "run_times": {"this_property": ["HSE06 single point with band energies, 2 runs (6 atoms): 12 s (45 k-points, bands at 2 k-points) and 27 s (108 k-points, bands at 3 k-points) on 16 vCPUs (Intel Xeon).", "HSE06+SOC single point with band energies (6 atoms, 45 k-points, bands at 2 k-points): 55 s on 16 vCPUs (AMD EPYC).", "Together these used 25 vCPU-minutes."]}}